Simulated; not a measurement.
{"subject": "A step of wet etching: the Si–C bond of Si(OH)₃–CH₃, attacked in water by H₂O₂ with F⁻, as an oxidant, with 3 further water molecules", "context": "The cluster is a free molecule that stands for one site of a low-k organosilicate, with no lattice to hold it. The etchant is met in buffered HF with H₂O₂. Clusters and etchants are crossed systematically, so this needn't be a workable etch, and one step's rate isn't a film's etch rate.", "cluster_smiles": "O[Si:1](O)(O)[CH3:2]", "etchant_smiles": "[OH:3][OH:4].[F-]", "numbered_atoms": "1 is the centre, 2 leaves it, and 3 or an atom like it attacks, and parts from 4. Protons on N, O, S and halogens are free to move, so the names are of the starting forms.", "total_charge": -1, "method": {"search": "A learned potential (OrbMol-v2), with a correction for the solvent that we fitted to DFT, searched at random for the complexes, intermediates and saddles, with protons passing directly or by way of the other molecules. It kept only paths on which the named etchant breaks the named bond, though a water may bind the centre too, and which leave the cluster's other bonds whole. So an attack by another of the molecules, on another bond or on a capping group may be faster. Most of that search ran on a quicker network that we taught to copy the potential, which then refined the lowest. All structures are closed shells, so no path by way of radicals, or of the solid's own electrons and holes, was searched.", "structures_and_vibrations": "B3LYP-D4 in PySCF, in a C-PCM continuum of water with SMD's radii (but at least 2 Å for metals), then converged the lowest candidates, followed each saddle downhill to both its ends by relaxations in short steps, and gave the vibrations, by differences of its forces. Its basis is def2-SVP on H to F, and def2-TZVP on heavier atoms without the main groups' f functions, with diffuse functions on N, chalcogens and halogens. Every structure, vibration and energy here is from DFT or beyond. ", "energies": "Final energies are single points by PySCF, in the def2-TZVPD basis with density fitting, in SMD's continuum of water at 25 °C, with SMD18's radii for Br and I and at least 2 Å for each metal. Elements past Kr have def2's scalar-relativistic core potentials, and there is no other relativity, no spin–orbit coupling and no counterpoise correction. The second continuum is C-PCM, with 1.2 times the van der Waals radii (1.32 Å for H, and at least 2.4 Å for metals) and no surface tensions. The values in a vacuum are on the same structures. There most ions with two or more negative charges don't bind their last electrons, which only the basis holds in. CCSD(T) is a composite estimate of its basis limit in a vacuum, with ωB97M-V's solvation energy added: Hartree–Fock in quadruple zeta, MP2's correlation extrapolated from triple and quadruple zeta (both by PySCF), and Psi4's DLPNO-CCSD(T) less its local MP2 in triple zeta, with its normal cut-offs, but for a tight one on pairs and looser ones on triples. The bases are jun-cc-pV(n+d)Z for H, B to F and Al to Cl, cc-pwCVnZ for the d block, and aug-cc-pwCVnZ less its highest diffuse shell for the heavier p block, with core potentials from Cu on. The d block's outer cores and the heavier p block's d shells are correlated, and other cores are frozen. On 14 small reactions of ours, the local approximation was 0.014 eV (0.6% of their mean size) from canonical CCSD(T) on average, and at most 0.04 eV (3%), and bound every complex a little too weakly.", "charges_and_bond_orders": "Charges, Wiberg's bond orders (both in intrinsic atomic orbitals) and frontier levels are ωB97M-V's in SMD. Atoms are numbered by their lines in that point's own structure, and angles are in degrees.", "free_energies": "A free energy adds to each method's energy the zero-point and thermal terms of a rigid rotor and harmonic oscillator, with Grimme's free-rotor entropy for soft modes, at 1 mol/L. Each state is the lowest arrangement that was found for it, with no symmetry number or entropy of conformers, so values are for one bond. Changes of conformer and of hydrogen bonds, the moves of protons away from an intermediate's centre or within the reactants' and products' complexes, and a metal's uptake of water are all taken to be fast.", "barriers_and_rates": "The barrier is the largest rise in free energy along the path, from the separate reactants, their complex, or any intermediate that is reached before that rise's top. B3LYP-D4, with estimated thermal terms, judges which minima off the path are so reached. But where such a minimum seemed deep enough to raise the barrier, and its way in lay within about 30 kJ/mol of that top, ωB97M-V at 25 °C settles it for all methods. Every method's barrier is along the path that is lowest by ωB97M-V, which needn't be its own lowest. Rates are Eyring's, with no tunnelling or recrossing. The continuum is that of pure water at 25 °C at every temperature, which is a rough stand-in for a hot or concentrated bath, and its own entropy is counted in the energy. Bringing molecules together costs a gas's entropy here, so a barrier from the separate reactants probably grows too fast with temperature, by roughly 15 kJ/mol in 100 K, and these rates give no reliable activation energy."}, "known_errors": "These calculations missed their check against measurements, in every method. On 31 measured rates of molecules in water, ωB97M-V's barriers are 13 kJ/mol (17%) off on average, which is over a hundredfold in rate. It orders 49 of 53 clearly different pairs of molecules' rates rightly, but its differences are about as far off as the measured ones are large. Against 19 etch rates of Si, Ge and their compounds, each taken as one site's barrier, it's 27 kJ/mol (30%) off, and orders only 16 of 21 clear pairs rightly, so it doesn't predict selectivities. Its 22 activation energies are 30 kJ/mol (51%) too low on average. No molecule tested an oxidation, fluoride's attack on Si, or any bond of Si or Ge but Si–O, and nothing tested HfO₂, ZrO₂, a low-k film or any III–V compound but AlN. In our oxidations by peroxides, ωB97M-V is on average 14 kJ/mol (about 12% of the barrier) above CCSD(T) at 100 highest saddles whose O–O is over 1.7 Å, by up to 49, but on average level with it at 292 shorter ones. So a barrier with a long O–O is probably too high, and its choice between two mechanisms with unlike O–O lengths is unreliable. The products' complex is the lowest oxidised form that was found, which may lie further steps beyond the last saddle. In our own tests, three new searches in place of the one, with an earlier and less thorough way of following them up, moved 102 barriers by 4 kJ/mol (6%) on average, 13 of them by over 10, and by at most 26. Converging and vibrating the structures again in a triple-zeta basis on every atom moved 21 smaller cases' barriers by 1.2 kJ/mol (1.4%) on average, and by at most 4. The forces leave out the grid's response. Adding it, on a finer grid, moved 34 structures' free energies by 0.3 kJ/mol on average (0.4% of a typical barrier), and by at most 3.", "separate_reactants": {"about": "The zero of every level is the cluster alone at 1 mol/L, and the etchant together with its waters at 1 mol/L, each in the continuum. That leaves out the coming together of F⁻ and H₂O₂ from a dilute bath, whose free energy is −6 kJ/mol by ωB97M-V at 1 mol/L, from three waters round each. The etchant's waters are arranged as in a further search, for forms with fewer hydrogen bonds, whose softer vibrations lower the free energy. ", "cluster": {"centre": "Si2", "centre's_charge": 1.86, "centre's_neighbours": [{"atoms": "Si2–C1", "group": "CH₃, which leaves", "length_ang": 1.842, "bond_order": 0.79, "charge": -0.95}, {"atoms": "Si2–O3", "group": "OH", "length_ang": 1.65, "bond_order": 0.74, "charge": -0.92, "hydrogen_bonds_accepted": 0, "angle_from_the_leaving_atom": 114}, {"atoms": "Si2–O4", "group": "OH", "length_ang": 1.65, "bond_order": 0.74, "charge": -0.92, "hydrogen_bonds_accepted": 0, "angle_from_the_leaving_atom": 114}, {"atoms": "Si2–O5", "group": "OH", "length_ang": 1.651, "bond_order": 0.75, "charge": -0.92, "hydrogen_bonds_accepted": 0, "angle_from_the_leaving_atom": 106}], "highest_filled_eV": -11.13, "lowest_empty_eV": 0.699}, "etchant_with_its_waters": {"molecules": "H₂O₂ + F⁻ + 3 H₂O", "highest_filled_eV": -10.671, "imaginary_modes_counted_as_real_per_cm": ["10i"]}}, "mechanism": "oxidation in several steps", "lowest_path_found": [{"point": "the reactants' complex", "molecules": "SiCH₆O₃ + H₂O₂ + F⁻ + 3 H₂O", "free_energy_at_25_C_kJ_per_mol": {"ωB97M-V": 23.8, "PBE0-D3(BJ)": 15.9, "r²SCAN-D4": 11.6, "LC-ωPBE-D3(BJ)": 29.4, "CCSD(T)": 28.9, "ωB97M-V in C-PCM": 13.1}, "energy_without_thermal_terms_by_ωB97M-V_kJ_per_mol": -66.1, "centre": "Si2", "centre's_charge": 1.82, "centre's_neighbours": [{"atoms": "Si2–C5", "group": "CH₃, which leaves", "length_ang": 1.842, "bond_order": 0.82, "charge": -0.93}, {"atoms": "Si2–O1", "group": "OH", "length_ang": 1.643, "bond_order": 0.78, "charge": -0.96, "hydrogen_bonds_accepted": 0, "angle_from_the_leaving_atom": 110}, {"atoms": "Si2–O3", "group": "OH", "length_ang": 1.662, "bond_order": 0.72, "charge": -0.92, "hydrogen_bonds_accepted": 1, "angle_from_the_leaving_atom": 109}, {"atoms": "Si2–O4", "group": "OH", "length_ang": 1.651, "bond_order": 0.75, "charge": -0.94, "hydrogen_bonds_accepted": 0, "angle_from_the_leaving_atom": 108}]}, {"point": "saddle 1", "what": "Between the two ends of its descents, Si2–O6 forms and H18 moves from O6 to F8.", "unstable_mode_per_cm": "149i", "that_mode_mostly_changes": ["Si2–O6", "O6–H18", "F8–H18"], "free_energy_at_25_C_kJ_per_mol": {"ωB97M-V": 89.0, "PBE0-D3(BJ)": 90.4, "r²SCAN-D4": 81.0, "LC-ωPBE-D3(BJ)": 96.5, "CCSD(T)": 93.3, "ωB97M-V in C-PCM": 76.0}, "energy_without_thermal_terms_by_ωB97M-V_kJ_per_mol": 13.3, "centre": "Si2", "centre's_charge": 1.78, "centre's_neighbours": [{"atoms": "Si2–C5", "group": "CH₃, which leaves", "length_ang": 1.86, "bond_order": 0.79, "charge": -0.92}, {"atoms": "Si2–O1", "group": "OH", "length_ang": 1.682, "bond_order": 0.7, "charge": -0.89, "hydrogen_bonds_accepted": 1, "angle_from_the_leaving_atom": 121}, {"atoms": "Si2–O3", "group": "OH", "length_ang": 1.664, "bond_order": 0.72, "charge": -0.9, "hydrogen_bonds_accepted": 1, "angle_from_the_leaving_atom": 119}, {"atoms": "Si2–O4", "group": "OH", "length_ang": 1.721, "bond_order": 0.62, "charge": -0.9, "hydrogen_bonds_accepted": 1, "angle_from_the_leaving_atom": 97}, {"atoms": "Si2–O6", "group": "O(O)", "length_ang": 2.19, "bond_order": 0.26, "charge": -0.48, "hydrogen_bonds_accepted": 1, "angle_from_the_leaving_atom": 82}], "other_changing_bonds": [{"atoms": "O6–H18", "length_ang": 1.235, "bond_order": 0.4}, {"atoms": "F8–H18", "length_ang": 1.118, "bond_order": 0.43}]}, {"point": "intermediate 1", "what": "an adduct", "molecules": "SiCH₇O₅⁻ + HF + 3 H₂O", "free_energy_at_25_C_kJ_per_mol": {"ωB97M-V": 79.2, "PBE0-D3(BJ)": 80.0, "r²SCAN-D4": 69.0, "LC-ωPBE-D3(BJ)": 85.9, "CCSD(T)": 80.6, "ωB97M-V in C-PCM": 70.3}, "energy_without_thermal_terms_by_ωB97M-V_kJ_per_mol": 1.2, "centre": "Si2", "centre's_charge": 1.76, "centre's_neighbours": [{"atoms": "Si2–C5", "group": "CH₃, which leaves", "length_ang": 1.875, "bond_order": 0.77, "charge": -0.93}, {"atoms": "Si2–O1", "group": "OH", "length_ang": 1.842, "bond_order": 0.47, "charge": -0.82, "hydrogen_bonds_accepted": 1, "angle_from_the_leaving_atom": 90}, {"atoms": "Si2–O3", "group": "OH", "length_ang": 1.692, "bond_order": 0.68, "charge": -0.87, "hydrogen_bonds_accepted": 1, "angle_from_the_leaving_atom": 120}, {"atoms": "Si2–O4", "group": "OH", "length_ang": 1.693, "bond_order": 0.69, "charge": -0.89, "hydrogen_bonds_accepted": 1, "angle_from_the_leaving_atom": 125}, {"atoms": "Si2–O7", "group": "O(O)", "length_ang": 1.833, "bond_order": 0.5, "charge": -0.55, "hydrogen_bonds_accepted": 1, "angle_from_the_leaving_atom": 88}]}, {"point": "saddle 2", "what": "Between the two ends of its descents, C5–O7 forms, Si2–C5 breaks, O6–O7 breaks and H18 moves from F8 to O6.", "unstable_mode_per_cm": "597i", "that_mode_mostly_changes": ["O6–O7", "C5–O7", "O6–H18"], "free_energy_at_25_C_kJ_per_mol": {"ωB97M-V": 183.5, "PBE0-D3(BJ)": 159.6, "r²SCAN-D4": 117.3, "LC-ωPBE-D3(BJ)": 211.8, "CCSD(T)": 165.9, "ωB97M-V in C-PCM": 166.7}, "energy_without_thermal_terms_by_ωB97M-V_kJ_per_mol": 108.0, "centre": "Si2", "centre's_charge": 1.82, "centre's_neighbours": [{"atoms": "Si2–C5", "group": "CH₃, which leaves", "length_ang": 2.072, "bond_order": 0.46, "charge": -0.77}, {"atoms": "Si2–O1", "group": "OH", "length_ang": 1.689, "bond_order": 0.66, "charge": -0.9, "hydrogen_bonds_accepted": 1, "angle_from_the_leaving_atom": 91}, {"atoms": "Si2–O3", "group": "OH", "length_ang": 1.726, "bond_order": 0.63, "charge": -0.91, "hydrogen_bonds_accepted": 1, "angle_from_the_leaving_atom": 167}, {"atoms": "Si2–O4", "group": "OH", "length_ang": 1.682, "bond_order": 0.69, "charge": -0.93, "hydrogen_bonds_accepted": 0, "angle_from_the_leaving_atom": 90}, {"atoms": "Si2–O7", "group": "O(O)", "length_ang": 1.683, "bond_order": 0.65, "charge": -0.56, "hydrogen_bonds_accepted": 0, "angle_from_the_leaving_atom": 71}], "other_changing_bonds": [{"atoms": "C5–O7", "length_ang": 2.192, "bond_order": 0.28}, {"atoms": "O6–O7", "length_ang": 1.763, "bond_order": 0.64}, {"atoms": "O6–H18", "length_ang": 1.338, "bond_order": 0.32}, {"atoms": "F8–H18", "length_ang": 1.048, "bond_order": 0.51}]}, {"point": "the products' complex", "molecules": "SiCH₆O₄ + F⁻ + 4 H₂O", "free_energy_at_25_C_kJ_per_mol": {"ωB97M-V": -306.9, "PBE0-D3(BJ)": -309.0, "r²SCAN-D4": -314.7, "LC-ωPBE-D3(BJ)": -301.9, "CCSD(T)": -310.9, "ωB97M-V in C-PCM": -319.8}, "energy_without_thermal_terms_by_ωB97M-V_kJ_per_mol": -395.9, "centre": "Si2", "centre's_charge": 1.93, "centre's_neighbours": [{"atoms": "Si2–C5", "group": "CH₃(O), which leaves", "length_ang": 2.725, "bond_order": 0, "charge": -0.22}, {"atoms": "Si2–O1", "group": "OH", "length_ang": 1.631, "bond_order": 0.77, "charge": -0.95, "hydrogen_bonds_accepted": 0}, {"atoms": "Si2–O3", "group": "OH", "length_ang": 1.619, "bond_order": 0.8, "charge": -0.96, "hydrogen_bonds_accepted": 0}, {"atoms": "Si2–O4", "group": "OH", "length_ang": 1.64, "bond_order": 0.74, "charge": -0.92, "hydrogen_bonds_accepted": 0}, {"atoms": "Si2–O7", "group": "O(C)", "length_ang": 1.649, "bond_order": 0.67, "charge": -0.75, "hydrogen_bonds_accepted": 1}]}], "barrier": {"at_25_C_kJ_per_mol": {"ωB97M-V": 183.5, "PBE0-D3(BJ)": 159.6, "r²SCAN-D4": 117.3, "LC-ωPBE-D3(BJ)": 211.8, "CCSD(T)": 165.9, "ωB97M-V in C-PCM": 166.7}, "range_over_the_methods_kJ_per_mol": 94.5, "that_range_as_percent_of_ωB97M-V's_barrier": 51, "by_ωB97M-V_it_runs": "from the separate reactants to saddle 2", "its_parts_by_ωB97M-V_kJ_per_mol": {"energy_in_a_vacuum": 52.0, "the_continuum": 56.0, "zero_point_energy": 8.6, "thermal_enthalpy": -8.3, "minus_T_times_entropy": 75.3}, "the_same_rise_by_the_structures'_B3LYP-D4_kJ_per_mol": 155.5}, "rates": [{"celsius": 25, "barrier_by_ωB97M-V_kJ_per_mol": 183.5, "log10_of_the_rate_per_second_with_1_mol_per_L_of_etchant_with_its_parts_together": {"ωB97M-V": -19.4, "PBE0-D3(BJ)": -15.2, "r²SCAN-D4": -7.8, "LC-ωPBE-D3(BJ)": -24.3, "CCSD(T)": -16.3, "ωB97M-V in C-PCM": -16.4}}, {"celsius": 80, "barrier_by_ωB97M-V_kJ_per_mol": 196.9, "log10_of_the_rate_per_second_with_1_mol_per_L_of_etchant_with_its_parts_together": {"ωB97M-V": -16.3, "PBE0-D3(BJ)": -12.7, "r²SCAN-D4": -6.5, "LC-ωPBE-D3(BJ)": -20.4, "CCSD(T)": -13.6, "ωB97M-V in C-PCM": -13.8}}], "net_reaction": {"about": "That bond's reaction with the neutral reagent, between separate molecules in the continuum with no explicit water, each at 1 mol/L but for water, which is pure. The path's own products may differ from these, as by taking up water. Against eight measured equilibria, ωB97M-V's net reactions are 28 kJ/mol (109%) too favourable for the four in which HF replaces a borate's OH, and 6 (47%) off on average for the rest.", "smiles": "C[Si](O)(O)O + OO >> CO[Si](O)(O)O + O", "free_energy_at_25_C_kJ_per_mol": {"ωB97M-V": -326.7, "PBE0-D3(BJ)": -320.0, "r²SCAN-D4": -323.1, "LC-ωPBE-D3(BJ)": -325.4, "CCSD(T)": -336.1, "ωB97M-V in C-PCM": -328.7}, "energy_without_thermal_terms_by_ωB97M-V_kJ_per_mol": -344.3}, "other_saddles_or_held_points": {"about": "These are the structures' own B3LYP-D4 energies, with no thermal terms, above the reactants' complex. None is on the paths above.", "list": [{"between": ["the reactants' complex", "an adduct"], "is_a_saddle": true, "energy_kJ_per_mol": 59.3, "changing_bonds_ang": ["Si–F 2.25"]}, {"between": ["the reactants' complex", "an adduct"], "is_a_saddle": true, "energy_kJ_per_mol": 123.3, "changing_bonds_ang": ["O–H 1.05", "Si–O 2.38", "O–H 1.47", "O–H 1.02"]}, {"between": ["the reactants' complex", "the products' complex"], "is_a_saddle": true, "energy_kJ_per_mol": 174.0, "changing_bonds_ang": ["Si–C 2.09", "C–O 2.22", "O–O 1.77", "O–H 1.51", "F–H 0.98"]}, {"between": ["the products' complex", "an adduct"], "is_a_saddle": true, "energy_kJ_per_mol": 178.5, "changing_bonds_ang": ["O–H 1.36", "Si–C 2.08", "C–O 2.12", "O–O 1.84", "F–H 1.04"]}]}, "starts_in_the_search": 6770, "series": ["Si–CH₃, with OH or F on the centre, in which what changes is the number of F groups on the centre", "Si–CH₃, with OH or OSiH₃ on the centre, in which what changes is the number of OSiH₃ groups on the centre", "Si–CH₃, with OH or CH₃ on the centre, in which what changes is the number of CH₃ groups on the centre", "Si(OH)₃ bound to an organic group, in which what changes is the group that leaves", "Si(OH)₃ bound to a bridging C, in which what changes is the group that leaves", "Si(OH)₃–CH₃ with each etchant"], "structures_ang": {"the separate cluster": ["C -1.303 -0.130 0.599", "Si 0.368 -0.042 -0.171", "O 1.531 -0.867 0.659", "O 0.465 -0.794 -1.636", "O 0.737 1.563 -0.290", "H -1.301 0.343 1.595", "H -1.620 -1.178 0.714", "H -2.048 0.391 -0.025", "H 1.711 -0.606 1.575", "H -0.128 -0.497 -2.342", "H 1.587 1.818 -0.679"], "the reactants' complex": ["O -1.065 -1.084 2.053", "Si -1.460 0.127 1.016", "O -0.172 1.169 0.881", "O -1.828 -0.475 -0.476", "C -2.928 1.051 1.637", "O 0.825 -2.862 -1.254", "O 0.201 -1.704 -1.845", "F 0.995 -2.356 1.225", "O 2.080 0.207 -1.884", "O 0.354 2.283 -1.576", "O 2.230 -0.065 0.919", "H -0.275 -1.644 1.783", "H 2.377 -0.007 -0.048", "H -1.112 -0.957 -0.958", "H -2.746 1.438 2.652", "H -3.153 1.906 0.979", "H -3.816 0.401 1.669", "H 0.856 -2.646 -0.264", "H 0.945 -1.042 -1.919", "H 1.534 1.036 -1.883", "H 2.714 0.293 -2.611", "H 0.096 1.981 -0.670", "H 0.750 3.158 -1.448", "H 1.860 -0.977 1.061", "H 0.739 0.768 0.961"], "saddle 1": ["O -0.386 -1.529 1.604", "Si -0.122 -0.646 0.198", "O -0.853 0.849 0.170", "O -1.251 -1.448 -0.823", "C 1.384 -0.936 -0.855", "O 1.355 0.247 1.546", "O 0.847 0.399 2.896", "F 3.345 -0.949 1.920", "O -0.347 2.752 2.151", "O -1.167 1.874 -2.431", "O -1.299 -0.765 -3.472", "H -1.139 -2.138 1.577", "H -0.568 1.549 0.799", "H -2.176 -1.409 -0.539", "H 2.149 -0.158 -0.729", "H 1.096 -0.973 -1.916", "H 1.842 -1.906 -0.598", "H 2.396 -0.393 1.724", "H 0.219 -0.358 2.933", "H 0.094 2.014 2.631", "H 0.359 3.391 1.972", "H -1.234 1.023 -2.915", "H -1.069 1.589 -1.496", "H -2.174 -0.997 -3.816", "H -1.301 -1.080 -2.532"], "intermediate 1": ["O -0.727 1.877 0.759", "Si -0.340 0.341 -0.183", "O -1.727 0.522 -1.134", "O -0.546 -0.526 1.257", "C 1.283 1.084 -0.756", "O -0.703 -2.350 -0.760", "O 0.111 -1.187 -1.090", "F 0.933 2.872 2.121", "O 2.510 -2.177 -0.186", "O 1.352 0.290 3.166", "O -2.776 -1.616 -2.392", "H -1.501 1.788 1.337", "H -2.267 1.299 -0.927", "H -0.582 -1.483 1.093", "H 2.031 0.998 0.049", "H 1.163 2.154 -0.984", "H 1.688 0.579 -1.644", "H -1.468 -2.255 -1.385", "H 0.180 2.429 1.487", "H 1.661 -1.796 -0.520", "H 2.721 -1.643 0.594", "H 1.344 1.238 2.931", "H 0.690 -0.092 2.549", "H -2.544 -1.611 -3.333", "H -2.488 -0.733 -2.048"], "saddle 2": ["O 0.202 1.617 0.559", "Si 0.961 0.615 -0.568", "O 1.758 -0.435 0.546", "O 2.370 1.277 -1.204", "C -0.124 1.463 -2.116", "O 0.084 -2.179 -0.589", "O 0.013 -0.567 -1.302", "F -0.198 -3.543 -2.525", "O -2.248 -1.786 0.785", "O 1.325 0.595 2.998", "O -2.458 0.949 0.755", "H 0.501 1.473 1.481", "H 1.386 -1.334 0.452", "H 3.171 0.945 -0.772", "H -1.214 1.437 -2.018", "H 0.193 1.156 -3.119", "H 0.238 2.486 -1.910", "H -0.090 -2.941 -1.675", "H 1.619 0.093 2.196", "H -2.165 -2.067 1.708", "H -0.772 -2.104 -0.089", "H -2.346 -0.800 0.825", "H 2.115 1.062 3.308", "H -1.520 1.258 0.698", "H -2.802 1.330 1.576"], "the products' complex": ["O -1.933 -1.042 0.671", "Si -1.320 -1.181 -0.834", "O -1.502 0.158 -1.727", "O -2.023 -2.472 -1.562", "C 0.860 -2.634 -0.083", "O 2.130 0.531 -0.389", "O 0.291 -1.531 -0.797", "F -1.352 2.391 -0.569", "O 1.078 2.932 -1.248", "O 1.477 0.797 2.245", "O -1.229 1.267 1.798", "H -1.701 -0.205 1.171", "H -1.455 1.066 -1.278", "H -2.990 -2.529 -1.573", "H 0.475 -3.590 -0.473", "H 1.949 -2.604 -0.222", "H 0.632 -2.563 0.992", "H 1.779 1.387 -0.737", "H 1.463 -0.144 -0.642", "H 1.400 3.653 -0.687", "H 0.127 2.787 -0.971", "H 1.774 0.671 1.305", "H 1.592 -0.070 2.662", "H -0.271 1.137 1.997", "H -1.252 1.788 0.951"]}, "run_times": ["search by a learned potential (OrbMol-v2) plus a model of solvation (25 atoms): 884 s on 32 vCPUs (AMD EPYC).", "convergence of saddles, with the descents to their ends, by B3LYP-D4 in C-PCM water, in PySCF, 8 runs (25 atoms): 47 to 1,027 s each on 8 vCPUs (AMD EPYC, Intel Xeon).", "relaxation of the lowest candidates by B3LYP-D4 in C-PCM water, in PySCF, 3 runs (25 atoms): 327 to 399 s each on 8 vCPUs (AMD EPYC, Intel Xeon).", "vibrations by B3LYP-D4 in C-PCM water, in PySCF, 5 runs (25 atoms): 544 to 928 s each on 16 vCPUs (AMD EPYC, Intel Xeon).", "def2-TZVPD single points in PySCF, in four functionals in SMD water, and in ωB97M-V also in C-PCM and a vacuum, 13 runs (3 to 25 atoms): 18 to 1,576 s each on 4 vCPUs (AMD EPYC, Intel Xeon).", "search by a learned potential (OrbMol-v2) plus a model of solvation, 3 runs (11 to 14 atoms): 44 to 355 s each on 16 vCPUs (AMD EPYC).", "relaxation of the lowest candidates by B3LYP-D4 in C-PCM water, in PySCF, 5 runs (3 to 14 atoms): 17 to 152 s each on 4 vCPUs (AMD EPYC, Intel Xeon).", "vibrations by B3LYP-D4 in C-PCM water, in PySCF, 5 runs (3 to 14 atoms): 7 to 253 s each on 4 vCPUs (AMD EPYC, Intel Xeon).", "search by a learned potential (OrbMol-v2) plus a model of solvation, 2 runs (3 to 4 atoms): 10 to 60 s each on 4 vCPUs (AMD EPYC)."]}